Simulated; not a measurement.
{"step": "CH3C(C)CH2* → CH3C(C)CH* + H*", "face": "γ-TiAl(110)", "about": "Part of a network of reactions for the thermal atomic layer deposition of TiAl on itself. The slab was cut from the crystal at rev-vdW-DF2's lattice (a = 2.808, c = 4.064 Å), and is 8.4 Å thick, with its lowest 57% of atoms held and Al outermost. Its indices are those of the usual four-atom cell, whose a is √2 times that one. In rev-vdW-DF2 it had the lowest surface energy, by only 1 to 3%, of 8 endings of 5 low-index faces that aren't polar, each in its smallest cell, at chemical potentials midway between those of the film's equilibria with its two neighbouring solids. In rev-vdW-DF2's tests of this slab with Cl, CO and an adatom, a finer k-mesh than the energies' moved an energy of adsorption by up to 0.02 eV (1.3%), a wider cell (where the site was the same) by 0.02 eV (1.4%), and more held layers by 0.09 eV (6.0%), where the percentages are of those energies' mean size. The film is taken to be this form of the crystal, though it may grow in another, or be amorphous. The clean slab has no moment in rev-vdW-DF2, but r²SCAN+rVV10 has a magnetic state that is 5 meV an atom lower, which isn't used.", "method": "Plane-wave PAW DFT in our DFT code. rev-vdW-DF2 made the structures and vibrations, from starts that learned potentials proposed, and r²SCAN+rVV10, optB88-vdW and RPBE are single points on those structures. optB88-vdW is close kin to rev-vdW-DF2, so their agreement shows little, and RPBE has no dispersion, so it binds large fragments too weakly. A star marks what is adsorbed. Each fragment is alone in its cell on a clean face, where a film that grows is crowded and rough. Energies are electronic, with no zero-point energy unless they say so. The slab is Al48Ti36, with its lowest 48 atoms held, in a cell of 1.37 nm² by 25 Å, with a dipole correction. Its k-mesh is 2×2 shifted for structures and 3×3 for energies, which are extrapolated from a Gaussian smearing of 0.2 eV. Each energy had a search for lower electronic states. rev-vdW-DF2's also tested for a magnet, and the other methods have spin only where it found one. Wavenumbers are with the slab held still, so by the reduced mass the stretch of a bond to one of its atoms is too low, by up to about half where that atom is much the lighter. Reactants and products are each at their lowest found, and apart, from runs that aren't among those timed here. Atoms count as bonded within 1.22 times the sum of their covalent radii plus 0.1 Å, and hollows of different stacking aren't told apart.", "search": "The learned potential PET-MAD began 18 scans and 40 guesses with the bonds half made, and refined the lowest, which it also tried at 24 other places. Another learned potential climbed from 32 copies of the lowest tops. DFT tried 2 of the lowest paths, and a lower one may exist. Moves between sites and conformers are taken to be faster than the step. One calculator jumped between all these structures, which is the likely cause of any warning on its trajectory's energy.", "known_errors": ["Against 15 barriers of small molecules on Ru, Rh, Ir and NiAl, derived from measurements (three are those of functionals that match molecular beams, one of them RPBE), the mean absolute error was 0.41 eV (46% of the mean size) in rev-vdW-DF2, 0.50 (55%) in r²SCAN+rVV10, 0.35 (39%) in optB88-vdW and 0.16 (18%) in RPBE. On average rev-vdW-DF2 put the 7 from the gas 0.56 eV (77%) too low, the 5 splittings on the surface 0.29 eV (31%) too low and the 3 recombinations 0.28 eV (22%) too high. In rev-vdW-DF2, 29 differences between them of over 0.2 eV (0.87 on average) were 58% off, and 86% had the right sign. So rev-vdW-DF2 missed our pass mark (0.2 eV and 25%, with differences under 50% off and 85% right in sign). RPBE met it. Trends between faces are barely tested. No measured case had a halogen, a precursor or a large ligand, or was on Mo or a silicide.", "A random 162 steps were searched again on PET-MAD alone, about three times as hard and from another seed. In rev-vdW-DF2 its top was over 0.1 eV lower (about 14% of a typical barrier) in 24, and that much higher in 11. Only 10 of the lower ones were converged saddles that lead to the products, and those were at most 0.5 eV lower.", "As a test of the program alone, VASP made r²SCAN+rVV10 single points on the same structures for 1099 steps of smaller fragments without spin. Its barriers differed from our DFT code's by a mean 0.004 eV (0.6% of their mean size), and by at most 0.03."], "outcome": "The top is a saddle that was converged on DFT's forces, with a negative curvature along its mode. DFT relaxations from its two sides gave the structures before and after it. Those could stop at 0.05 eV/Å, so either may be a shelf and no true minimum.", "top_above_the_reactants_eV": {"rev-vdW-DF2": 0.65, "r²SCAN+rVV10": 0.69, "optB88-vdW": 0.7, "RPBE": 0.93, "range": "0.28 eV, 38% of their mean size (0.05 eV without RPBE)"}, "reaction_energy_eV": {"rev-vdW-DF2": -0.42, "r²SCAN+rVV10": -0.48, "optB88-vdW": -0.41, "RPBE": -0.23, "range": "0.25 eV, 65% of their mean size (0.07 eV without RPBE)", "signs": "agree"}, "rates": {"about": "By transition-state theory, at kT/h over the highest in free energy of the top and the two sides, with no tunnelling, diffusion or count of equivalent paths. Where two fragments meet, a constant is per site, and is to be multiplied by both coverages. The adsorbate's atoms vibrate harmonically on a rigid slab, with imaginary modes and those under 50 cm⁻¹ raised to that, which understates the entropy of what is loosely bound.", "°C": [200, 300, 400], "forward": {"rev-vdW-DF2_zero_point_change_to_the_top_eV": -0.16, "rev-vdW-DF2_prefactor_over_the_top_at_300_°C_per_s": "3.0e+12", "log10_rate_constant_per_s": {"rev-vdW-DF2": [7.3, 8.2, 8.9], "r²SCAN+rVV10": [6.8, 7.9, 8.6], "optB88-vdW": [6.7, 7.7, 8.5], "RPBE": [4.3, 5.8, 6.8], "range": [3.0, 2.4, 2.1], "range_without_RPBE": [0.6, 0.5, 0.4]}}, "backward": {"rev-vdW-DF2_zero_point_change_to_the_top_eV": -0.06, "rev-vdW-DF2_prefactor_over_the_top_at_300_°C_per_s": "5.5e+12", "log10_rate_constant_per_s": {"rev-vdW-DF2": [2.0, 3.9, 5.3], "r²SCAN+rVV10": [1.0, 3.1, 4.5], "optB88-vdW": [1.5, 3.5, 4.9], "RPBE": [1.0, 3.1, 4.6], "range": [1.0, 0.8, 0.8], "range_without_RPBE": [1.0, 0.8, 0.8]}}}, "in_rev-vdW-DF2": {"apart": {"CH3C(C)CH2*": "C to 2 Al and 2 Ti; C to 1 Al (×2)", "CH3C(C)CH*": "C to 2 Al and 2 Ti; C to 1 Al; C to 2 Al", "H*": "H to 1 Al and 2 Ti"}, "along_the_path": {"before": {"eV_against_the_top_on_the_structures_mesh": -0.41, "parting_C3–H4_Å": 1.11, "bonded": "C to 2 Al and 2 Ti; C to 1 Al (×2)"}, "top": {"eV_against_the_top_on_the_structures_mesh": 0.0, "parting_C3–H4_Å": 1.44, "bonded": "C to 2 Al and 2 Ti; C to 1 Al; C to 1 Al and 1 Ti; H to 1 Al and 1 Ti"}, "after": {"eV_against_the_top_on_the_structures_mesh": -1.18, "parting_C3–H4_Å": 2.79, "bonded": "C to 2 Al and 2 Ti; C to 1 Al; C to 2 Al; H to 2 Ti"}}, "at_the_top": {"bonds_to_the_slab_Å": {"C1–Ti(s)": [2.02, 2.25], "C1–Al(s)": [2.1, 2.16], "C2–Al(s)": [2.35], "C3–Al(s)": [2.0], "C3–Ti(s)": [2.61], "H4–Al(s)": [1.96], "H4–Ti(s)": [2.02]}, "own_bonds_Å": {"C1–C2": 1.44, "C2–C3": 1.46, "C3–H5": 1.11, "C2–C6": 1.51, "C6–H7": 1.1, "C6–H8": 1.1, "C6–H9": 1.11}, "bader_charge_e": -3.01, "bader_charges_e": {"C1": -1.62, "C2": -0.19, "C3": -0.8, "H4": -0.46, "H5": 0.03, "C6": 0.01, "H7": 0.01, "H8": 0.01, "H9": -0.0}, "work_function_eV": {"clean": 4.29, "with_it": 3.98}, "d_band_centre_of_the_bonded_atoms_when_clean_eV": 1.13, "largest_move_of_a_slab_atom_Å": 0.3, "wavenumbers_cm-1": "747i 85 157 173 234 261 294 418 494 554 572 744 831 910 967 995 1058 1173 1249 1279 1339 1421 1427 2887 2924 2969 3015", "structure_Å": "C1 0.00 0.00 0.31; C2 -0.33 0.84 1.43; C3 -0.67 2.22 1.11; H4 0.38 2.77 0.29; H5 -0.47 2.93 1.94; C6 0.12 0.49 2.83; H7 -0.53 0.97 3.59; H8 0.11 -0.60 2.98; H9 1.15 0.85 3.00; Ti(s) 0.07 -1.29 -1.24; Ti(s) 0.08 1.56 -1.30; Al(s) -2.10 -0.02 0.13; Al(s) 2.14 0.03 0.04; Al(s) -2.25 2.87 0.08; Al(s) 2.31 2.89 -0.02"}}, "run_times": ["a search for a fragment's poses with the learned potential PET-MAD (93 atoms): 457 s on 16 vCPUs (AMD EPYC).", "a search for a step's saddles with the learned potential PET-MAD (93 atoms): 1,487 s on 16 vCPUs (Intel Xeon).", "rev-vdW-DF2 search for a saddle and its ends in our DFT code, with the learned potential PET-MAD choosing the steps (93 atoms): 700 s on 16 vCPUs (AMD EPYC).", "rev-vdW-DF2 relaxation of a slab in our DFT code (84 atoms): 24 s on 16 vCPUs (AMD EPYC).", "rev-vdW-DF2 single point on a slab in our DFT code, with a search for lower electronic states, 3 runs (84 to 93 atoms): 22 to 334 s each on 16 vCPUs (AMD EPYC).", "r²SCAN+rVV10 single point on a slab in our DFT code, with a search for lower electronic states, 2 runs (84 to 93 atoms): 85 to 534 s each on 16 vCPUs (AMD EPYC, Intel Xeon).", "optB88-vdW single point on a slab in our DFT code, with a search for lower electronic states, 2 runs (84 to 93 atoms): 35 to 54 s each on 16 vCPUs (AMD EPYC).", "RPBE single point on a slab in our DFT code, with a search for lower electronic states, 2 runs (84 to 93 atoms): 26 to 101 s each on 16 vCPUs (AMD EPYC, Intel Xeon).", "searches for saddles and their ends with a learned potential, and not DFT (93 atoms): 18 s on one shared H100.", "rev-vdW-DF2 force constants of an adsorbate by finite differences in our DFT code, 2 runs (93 atoms): 463 to 651 s each on 16 vCPUs (AMD EPYC)."]}